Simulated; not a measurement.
{"series": "One O atom in each repeat of the asymmetric 35.4° boundary (1 -4 1)/(-11 -4 5) (Σ27) of Mo (bcc)", "what_changes": "its site, of which the three lowest are chosen and the rest sampled", "about": "These values are gathered from the members' own records, and the series may have further members that aren't given here. A pair of members is compared in the methods that have both. The methods disagree on it if two put it in opposite orders, each by more than any stated margin, and it's otherwise too close to tell if one is within that margin. Signs are counted likewise. A percentage is null where the mean size is within the margin. Agreement between methods doesn't show that they're right.", "quantities": [{"quantity": "the added specific resistance at 300 K, in fΩ m²", "methods_and_checks": ["Plane-wave DFT, of one flat boundary in a small repeat, which r²SCAN relaxed from learned potentials' proposals. Clean, it has about 0.94 fΩ m² in r²SCAN. A resistance is from the Landauer transmission, and leaves out the perfect crystals' ballistic one. We found no usable measurement of what a known amount of an impurity adds to a boundary's resistance. On elemental metals' clean boundaries this method missed its lab check, as in earlier studies, since real polycrystals resisted up to several times as much. These energies haven't been compared with measurements."], "members": [{"member": "number 1 of a learned potential's 87 sites", "note": "The host has changed its form, which the added resistance includes. With the guests taken out again, r²SCAN relaxes it to 0.06 eV a repeat above the clean form, where it has 0.933 fΩ m² against the clean form's 0.944.", "r²SCAN": 0.027, "PBEsol": 0.027, "LAK": 0.024}, {"member": "number 2 of a learned potential's 87 sites", "note": "The host has changed its form, which the added resistance includes. With the guests taken out again, r²SCAN relaxes it to 0.06 eV a repeat above the clean form, where it has 0.933 fΩ m² against the clean form's 0.944.", "r²SCAN": 0.051, "PBEsol": 0.054, "LAK": 0.05}, {"member": "number 3 of a learned potential's 87 sites", "r²SCAN": 0.017, "PBEsol": 0.014, "LAK": 0.016}, {"member": "number 8 of a learned potential's 87 sites", "r²SCAN": 0.039, "PBEsol": 0.037, "LAK": 0.037}, {"member": "number 18 of a learned potential's 87 sites", "note": "The host has changed its form, which the added resistance includes. With the guests taken out again, r²SCAN relaxes it to 0.06 eV a repeat above the clean form, where it has 1.02 fΩ m² against the clean form's 0.944.", "r²SCAN": 0.114, "PBEsol": 0.101, "LAK": 0.128}, {"member": "number 27 of a learned potential's 87 sites", "r²SCAN": 0.067, "PBEsol": 0.059, "LAK": 0.074}, {"member": "number 36 of a learned potential's 87 sites", "r²SCAN": 0.051, "PBEsol": 0.048, "LAK": 0.05}, {"member": "number 46 of a learned potential's 87 sites", "note": "The host has changed its form, which the added resistance includes. With the guests taken out again, r²SCAN relaxes it to 0.20 eV a repeat above the clean form, where it has 0.975 fΩ m² against the clean form's 0.944.", "r²SCAN": 0.053, "PBEsol": 0.047, "LAK": 0.057}, {"member": "number 55 of a learned potential's 87 sites", "note": "The host has changed its form, which the added resistance includes. With the guests taken out again, r²SCAN relaxes it to 0.19 eV a repeat above the clean form, where it has 0.978 fΩ m² against the clean form's 0.944.", "r²SCAN": 0.063, "PBEsol": 0.057, "LAK": 0.071}, {"member": "number 64 of a learned potential's 87 sites", "note": "The host has changed its form, which the added resistance includes. With the guests taken out again, r²SCAN relaxes it to 0.06 eV a repeat above the clean form, where it has 1.02 fΩ m² against the clean form's 0.944.", "r²SCAN": 0.139, "PBEsol": 0.125, "LAK": 0.154}, {"member": "number 74 of a learned potential's 87 sites", "r²SCAN": 0.058, "PBEsol": 0.051, "LAK": 0.065}, {"member": "number 83 of a learned potential's 87 sites", "note": "The guest moved by 1.3 Å from the potential's site, and may now be at another of this series.", "r²SCAN": 0.043, "PBEsol": 0.04, "LAK": 0.049}], "agreement": {"margin": 0.01, "all methods": {"on_each_member's_sign": {"agree": 12, "disagree": 0}, "on_each_pair's_order": {"agree": 46, "disagree": 0, "too_close_to_tell": 20}}, "PBEsol against r²SCAN": {"on_each_member's_sign": {"agree": 12, "disagree": 0}, "on_each_pair's_order": {"agree": 46, "disagree": 0, "too_close_to_tell": 20}, "mean_difference": -0.00517, "mean_absolute_difference_as_percent_of_the_mean_size": 9.4, "mean_absolute_difference_in_changes_between_members_as_percent_of_their_mean_size": 15.5}, "LAK against r²SCAN": {"on_each_member's_sign": {"agree": 12, "disagree": 0}, "on_each_pair's_order": {"agree": 51, "disagree": 0, "too_close_to_tell": 15}, "mean_difference": 0.00442, "mean_absolute_difference_as_percent_of_the_mean_size": 9.6, "mean_absolute_difference_in_changes_between_members_as_percent_of_their_mean_size": 19.3}}}, {"quantity": "the segregation energy from the bulk, in eV for each guest, which favours the boundary if negative", "methods_and_checks": ["Plane-wave DFT, of one flat boundary in a small repeat, which r²SCAN relaxed from learned potentials' proposals. Clean, it has about 0.94 fΩ m² in r²SCAN. A resistance is from the Landauer transmission, and leaves out the perfect crystals' ballistic one. We found no usable measurement of what a known amount of an impurity adds to a boundary's resistance. On elemental metals' clean boundaries this method missed its lab check, as in earlier studies, since real polycrystals resisted up to several times as much. These energies haven't been compared with measurements."], "members": [{"member": "number 1 of a learned potential's 87 sites", "note": "The host has changed its form, which the added resistance includes. With the guests taken out again, r²SCAN relaxes it to 0.06 eV a repeat above the clean form, where it has 0.933 fΩ m² against the clean form's 0.944.", "r²SCAN": -2.74, "PBEsol": -2.74, "RPBE": -2.56}, {"member": "number 2 of a learned potential's 87 sites", "note": "The host has changed its form, which the added resistance includes. With the guests taken out again, r²SCAN relaxes it to 0.06 eV a repeat above the clean form, where it has 0.933 fΩ m² against the clean form's 0.944.", "r²SCAN": -2.37, "PBEsol": -2.46, "RPBE": -2.34}, {"member": "number 3 of a learned potential's 87 sites", "r²SCAN": -2.49, "PBEsol": -2.49, "RPBE": -2.36}, {"member": "number 8 of a learned potential's 87 sites", "r²SCAN": -2.47, "PBEsol": -2.46, "RPBE": -2.34}, {"member": "number 18 of a learned potential's 87 sites", "note": "The host has changed its form, which the added resistance includes. With the guests taken out again, r²SCAN relaxes it to 0.06 eV a repeat above the clean form, where it has 1.02 fΩ m² against the clean form's 0.944.", "r²SCAN": -2.17, "PBEsol": -2.29, "RPBE": -2.14}, {"member": "number 27 of a learned potential's 87 sites", "r²SCAN": -1.91, "PBEsol": -1.94, "RPBE": -1.84}, {"member": "number 36 of a learned potential's 87 sites", "r²SCAN": -1.49, "PBEsol": -1.4, "RPBE": -1.47}, {"member": "number 46 of a learned potential's 87 sites", "note": "The host has changed its form, which the added resistance includes. With the guests taken out again, r²SCAN relaxes it to 0.20 eV a repeat above the clean form, where it has 0.975 fΩ m² against the clean form's 0.944.", "r²SCAN": -1.68, "PBEsol": -1.72, "RPBE": -1.62}, {"member": "number 55 of a learned potential's 87 sites", "note": "The host has changed its form, which the added resistance includes. With the guests taken out again, r²SCAN relaxes it to 0.19 eV a repeat above the clean form, where it has 0.978 fΩ m² against the clean form's 0.944.", "r²SCAN": -1.79, "PBEsol": -1.82, "RPBE": -1.85}, {"member": "number 64 of a learned potential's 87 sites", "note": "The host has changed its form, which the added resistance includes. With the guests taken out again, r²SCAN relaxes it to 0.06 eV a repeat above the clean form, where it has 1.02 fΩ m² against the clean form's 0.944.", "r²SCAN": -1.26, "PBEsol": -1.42, "RPBE": -1.35}, {"member": "number 74 of a learned potential's 87 sites", "r²SCAN": -0.31, "PBEsol": -0.37, "RPBE": -0.31}, {"member": "number 83 of a learned potential's 87 sites", "note": "The guest moved by 1.3 Å from the potential's site, and may now be at another of this series.", "r²SCAN": -0.88, "PBEsol": -0.84, "RPBE": -0.86}], "agreement": {"margin": 0.1, "all methods": {"on_each_member's_sign": {"agree": 12, "disagree": 0}, "on_each_pair's_order": {"agree": 60, "disagree": 0, "too_close_to_tell": 6}}, "PBEsol against r²SCAN": {"on_each_member's_sign": {"agree": 12, "disagree": 0}, "on_each_pair's_order": {"agree": 61, "disagree": 0, "too_close_to_tell": 5}, "mean_difference": -0.0325, "mean_absolute_difference_as_percent_of_the_mean_size": 3.1, "mean_absolute_difference_in_changes_between_members_as_percent_of_their_mean_size": 9.5}, "RPBE against r²SCAN": {"on_each_member's_sign": {"agree": 12, "disagree": 0}, "on_each_pair's_order": {"agree": 62, "disagree": 0, "too_close_to_tell": 4}, "mean_difference": 0.0433, "mean_absolute_difference_as_percent_of_the_mean_size": 3.8, "mean_absolute_difference_in_changes_between_members_as_percent_of_their_mean_size": 10.7}}}]}